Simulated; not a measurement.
{"formula": "Zr6TiIn", "space_group": "P4/mmm", "property": "magnetic ground state among collinear orders", "method": {"name": "r²SCAN", "program": "dft", "known_error": "On metals with no moment on V to Ni or in an f shell in our tests, it told rightly whether a magnet has a net moment or is an antiferromagnet in 4 of 7, gave moments to 7 of 18 that have no magnetic order, and made weak magnets' moments several times too large. Its competing phases and elements may have used any of our builds. Put on one zero, their energies agreed within 0.13 meV per atom in nine of ten, but about one magnetic run in fifty ended in another state."}, "notes": ["The moments are spins alone, and a site's is that within a sphere whose radius is about 0.4 of its atom's shortest bond.", "A label such as Zr3 counts that element's sites, in the structure's order."], "caution": "Some of these results are doubtful; see the notes after them.", "structure": {"cell": {"a": 4.436, "c": 9.039}, "sites": [["Zr", "1a", 0, 0, 0], ["Zr", "1b", 0, 0, 0.5], ["Zr", "4i", 0, 0.5, 0.2442], ["Ti", "1c", 0.5, 0.5, 0], ["In", "1d", 0.5, 0.5, 0.5]], "relaxed_in": "r²SCAN", "starting_structure": "a calculated one from the Alexandria database"}, "values": {"magnetic_order": "antiferromagnetic", "kind_of_order_is_decided_in_this_method": true, "net_moment_μB_per_formula_unit": 0.0, "site_moments_μB": {"Zr3": [0.13, -0.13, 0.0], "Ti": [0.66, -0.66]}, "list_of_orders": [{"order": "the ground state's order (spins opposed in half of the Ti–Ti pairs at 4.44 Å)", "energy_meV_per_magnetic_atom": -6.4}, {"order": "parallel spins (0.2 μB on Ti)", "energy_meV_per_magnetic_atom": 0}, {"order": "spins opposed in all of the Ti–Ti pairs at 4.44 Å (0.4 μB on Ti)", "energy_meV_per_magnetic_atom": 0.5}, {"order": "no moments", "energy_meV_per_magnetic_atom": 2.2}]}, "ground_state": {"method": "r²SCAN", "program": "dft", "energy_above_hull_meV_per_atom": 49}, "notes_on_the_results": {"notes": ["By their coarse meshes of k-points, the list's energies can be several meV off.", "Spins are opposed in half of the Ti–Ti pairs at 4.44 Å and in all at 6.27 Å. The spins form alternating (100) layers, 4.4 Å apart. DFT often gives a metal weak moments that the real one lacks, so this one's may not be real.", "This is the lowest state found from seven collinear starts. The list's distances and energies, per Ti, are from rougher runs with fewer k-points, on the structure relaxed from parallel spins. With the two compared states relaxed and with the full k-points, this state lies 10.9 meV per Ti below parallel spins.", "In its magnetic order, a distortion strains the crystal by up to 0.4%, which is averaged out in the structure that is given."]}}